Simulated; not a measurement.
{"material": "amorphous Hf₅₉Ti₂₄Ta₁₇ oxide", "nominal_atomic_percent": {"Hf": 19.12, "O": 67.59, "Ta": 5.51, "Ti": 7.78}, "how_its_cells_were_made": "The learned potential PET-MAD-S 1.6 cooled 6 melts of about 101 atoms (starting temperature 4000 to 4400 K) at 87 to 97 K/ps, with its pressure corrected to DFT's, to 45% of their starting temperature, and then to 300 K in a few ps. VASP, in r²SCAN+rVV10 without spin, then relaxed each glass's atoms and volume at 0 K. Springs kept the hot anions from pairing. So fast a quench leaves more disorder than a real glass has, and the composition may really crystallise or unmix.", "cell": "Number 1 of 6. One cell's values scatter about the glass's.", "atoms_in_the_cell": {"Hf": 19, "O": 69, "Ta": 6, "Ti": 8}, "structure": {"method": "A learned potential's quench, last relaxed in r²SCAN+rVV10 by our DFT code.", "cubic_cell_side_angstrom": 10.642, "positions_angstrom": {"Hf": [[2.49, 8.5, 2.39], [5.91, 4.12, 3.1], [10.6, 8.9, 7.31], [4.23, 2.9, 0.29], [7.98, 5.63, 0.93], [0.37, 2.79, 5.99], [8.76, 2.26, 3.75], [0.47, 7.42, 0.06], [5.22, 0.9, 8.57], [1.81, 6.16, 7.47], [3.22, 5.58, 3.88], [5.52, 0.39, 2.15], [5.92, 1.66, 5.24], [8.3, 5.24, 5.11], [3.82, 3.58, 6.72], [2.85, 0.5, 5.17], [10.51, 4.15, 9.02], [8.2, 6.85, 8.59], [6.21, 7.44, 3.36]], "O": [[10.18, 2.92, 2.28], [9.67, 8.81, 0.69], [4.53, 0.7, 4.0], [3.92, 4.53, 2.2], [4.74, 0.78, 0.06], [0.91, 1.31, 4.6], [9.85, 6.21, 4.09], [4.66, 3.23, 4.83], [4.5, 7.23, 10.11], [6.31, 9.18, 2.26], [8.55, 2.75, 8.64], [6.66, 5.33, 9.4], [8.24, 5.09, 7.17], [0.41, 7.11, 6.31], [7.42, 7.02, 5.08], [1.31, 0.79, 9.92], [6.3, 7.15, 7.72], [4.2, 7.3, 2.61], [0.99, 5.87, 9.3], [8.5, 8.3, 7.07], [0.94, 3.48, 10.51], [10.13, 5.91, 1.35], [1.88, 8.95, 0.39], [7.56, 7.52, 10.42], [9.6, 1.48, 10.64], [5.54, 4.55, 7.31], [2.12, 7.23, 4.13], [9.15, 1.81, 5.84], [1.48, 4.66, 3.23], [2.29, 2.3, 6.39], [9.9, 3.86, 4.64], [2.65, 1.9, 1.01], [9.07, 5.34, 9.73], [3.57, 2.33, 8.76], [8.0, 7.37, 2.27], [10.48, 9.3, 5.2], [9.3, 0.44, 3.27], [6.56, 2.22, 7.19], [3.76, 9.97, 1.77], [9.97, 7.82, 8.99], [4.35, 4.8, 10.32], [0.5, 4.55, 7.11], [7.19, 3.47, 4.84], [6.93, 1.38, 3.52], [7.23, 0.48, 9.01], [4.42, 1.1, 6.62], [7.34, 0.42, 1.0], [6.05, 2.68, 9.63], [5.29, 5.69, 4.22], [6.05, 5.77, 1.68], [3.26, 4.9, 8.2], [0.94, 0.32, 1.83], [0.4, 8.51, 2.81], [1.69, 10.47, 7.12], [3.39, 9.27, 5.81], [5.49, 2.54, 1.8], [3.39, 10.41, 9.01], [2.27, 6.63, 1.18], [7.24, 10.57, 6.25], [1.71, 8.18, 8.23], [8.01, 4.69, 2.95], [2.77, 5.03, 5.75], [5.35, 9.48, 7.72], [2.19, 9.93, 3.79], [5.7, 8.74, 4.86], [7.87, 3.52, 0.74], [0.36, 2.24, 7.99], [3.79, 7.14, 7.43], [9.68, 10.56, 7.96]], "Ta": [[7.76, 1.87, 10.52], [0.56, 1.92, 0.9], [6.68, 8.61, 6.42], [8.35, 1.03, 7.45], [3.37, 9.04, 7.59], [4.85, 6.0, 8.72]], "Ti": [[2.83, 0.0, 0.28], [7.03, 3.92, 8.19], [0.32, 7.61, 4.47], [0.28, 10.38, 3.54], [7.97, 8.8, 1.09], [1.93, 1.28, 8.29], [10.46, 4.81, 2.84], [4.05, 6.14, 0.99]]}}, "density": {"method": "The volume that VASP's r²SCAN+rVV10 gave after the learned potential's quench.", "known_error": "It was 4% from the measured density (root mean square) in 45 oxide glasses and dense films.", "g_per_cm3": 8.22}, "thermal_conductivity": {"method": "Calculated by the harmonic theory of Allen and Feldman, in r²SCAN+rVV10 without spin, by our plane-wave PAW DFT code. That relaxed the cell's atoms again at its volume, to 0.003 eV/Å, and found its force constants by perturbation theory, at 500 eV and Γ. They were interpolated to 4×4×4 wavevectors, with the long-ranged forces of the Born charges. A mode's diffusivity sums its couplings to the others by the heat flux, and we gave that sum's delta function a Gaussian's standard deviation of 1.2 meV, which is four spacings of the lower half of the modes. The modes have Bose–Einstein statistics, and the structure is frozen at every temperature. Anharmonicity, the long free paths of sound waves, any electrons' heat and a film's interfaces are left out.", "known_error": "It usually reads low, and it failed its check on films. For about 55 bulk oxide glasses at room temperature, it gave a median 0.8 of the measured value, and 0.65 to 1.1 for eight in ten. About a quarter of those were measured as diffusivities, which we multiplied by our own heat capacities. For 19 oxide and nitride films the median was 0.8 too, but that range was 0.5 to 1.6, and it predicted the changes between one laboratory's films no better than assuming none. In–Zn and In–Ga–Zn oxides read 0.45 to 0.75, and no oxide of Hf or Zr could be checked. Other temperatures are nearly unchecked, and the cold values can be much lower still, as Si₃N₄'s was at 100 K.", "at_300_k_w_per_m_k": 0.866, "along_x_y_and_z_at_300_k_w_per_m_k": [0.894, 0.877, 0.826], "by_temperature_w_per_m_k": {"100 K": 0.39, "150 K": 0.56, "200 K": 0.694, "250 K": 0.793, "300 K": 0.866, "400 K": 0.957, "500 K": 1.01, "600 K": 1.04}}, "dielectric_response": {"method": "Perturbation theory in r²SCAN+rVV10 by our DFT code, on a shifted 2×2×2 mesh, with the ions' part from the harmonic modes at Γ. One soft mode can dominate that part in a cell.", "known_error": "These weren't themselves checked against measurements. In 356 oxide cells both constants were a median 2% above those of a method in VASP, whose static constant erred by about 25% against measured oxides. That one was 1.6 to 1.8 times too high for five of nine films with much La or Zr, and only 0.4 to 0.6 of the four highest measured constants, those of Nb₂O₅, SrTa₂O₆, LaLuO₃ and a bismuth borate.", "electronic_dielectric_constant": 4.79, "static_dielectric_constant": 22.7, "mean_born_charges_e": {"Hf": 5.19, "O": -2.52, "Ta": 6.08, "Ti": 4.85}}, "run_times": ["r²SCAN+rVV10 relaxation, perturbation theory with a field and Allen–Feldman sums in our DFT code (102 atoms): 769 s on 16 vCPUs (AMD EPYC)."]}